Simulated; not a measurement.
{"formula": "Rh3Zn2Ge2", "space_group": "R-3m", "property": "Bader charges", "method": {"name": "r²SCAN, with Bader's analysis of the density", "program": "our DFT code", "known_error": "In our tests on over 100 crystals, our DFT code's and VASP's mean charges of an element differed by 0.01 e in the median, and by about 0.3 e at most, in perchlorates, where our DFT code's match a calculation with all the electrons."}, "notes": ["Sites are numbered by element in the order of the structure's list, and are given only where an element's atoms differ by 0.05 e or more.", "A Bader charge is not an oxidation state: in a salt it's usually smaller, and in an alloy it also counts how the atoms share the space.", "Our own script averages the atoms' charges, and gives any maximum of the density on a bond between two like atoms of a non-metal or metalloid to those atoms.", "Electrons between the atoms, as in an electride, count as an atom's unless the density has a maximum there."], "values": {"mean_charges_e": {"Rh": -0.57, "Zn": 0.44, "Ge": 0.41}, "charges_of_unlike_sites_e": {"Rh1": -0.32, "Rh2": -0.69}, "mean_basin_volumes_Å3": {"Rh": 16.3, "Zn": 13.4, "Ge": 13.7}}, "structure": {"cell": {"a": 4.19, "c": 20.363}, "sites": [["Rh", "3a", 0, 0, 0], ["Rh", "6c", 0, 0, 0.2606], ["Zn", "6c", 0, 0, 0.1344], ["Ge", "6c", 0, 0, 0.3889]], "relaxed_in": "r²SCAN", "starting_structure": "a calculated one from the Alexandria database"}, "ground_state": {"method": "r²SCAN", "program": "our DFT code", "energy_above_hull_meV_per_atom": 83, "magnetic_order": "none"}, "run_times": {"this_property": ["Our DFT code, r²SCAN single point with Bader charges (7 atoms, 864 k-points): 18 s on 4 vCPUs (AMD EPYC)."]}}